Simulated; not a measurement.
{"formula": "Nb7Mo", "space_group": "P4/mmm", "property": "relaxed structure and formation energy", "method": {"name": "r²SCAN", "program": "dft", "known_error": "On alloys and other crystals with few anions or none in our tests, it missed measured formation enthalpies by 0.05 eV per atom and volumes by 1.5% on average. Its competing phases and elements may have used any of our builds. Put on one zero, their energies agreed within 0.13 meV per atom in nine of ten, but about one magnetic run in fifty ended in another state."}, "notes": ["A learned potential took the relaxation's first steps, and DFT finished it. No distortion of lower symmetry was looked for, except any that an order of spins or orbitals brings, so the crystal may be unstable against one.", "The hull is built from a list of measured and predicted phases of these elements, in the same method. Most of those were relaxed by a learned potential and then loosely by DFT, which in a few left the potential's cell as it was.", "In our tests the cohesive energies of 22 transition metals missed by 0.4 eV per atom on average, and a compound carries its elements' errors in proportion.", "The states at the Fermi level are averaged over about 0.1 eV.", "A label such as Nb1 counts that element's sites, in the structure's order.", "The formation energy is relative to bcc Nb and bcc Mo."], "structure": {"cell": {"a": 3.276, "c": 13.159}, "sites": [["Nb", "1a", 0, 0, 0], ["Nb", "2g", 0, 0, 0.2512], ["Nb", "2h", 0.5, 0.5, 0.1267], ["Nb", "2h", 0.5, 0.5, 0.3807], ["Mo", "1b", 0, 0, 0.5]], "relaxed_in": "r²SCAN", "before_relaxation": {"source": "a guess, made by putting other elements into another crystal's structure, and relaxing or resizing it with learned potentials", "space_group": "P4/mmm", "cell": {"a": 3.281, "c": 13.313}, "sites": [["Nb", "1a", 0, 0, 0], ["Nb", "2g", 0, 0, 0.2508], ["Nb", "2h", 0.5, 0.5, 0.1267], ["Nb", "2h", 0.5, 0.5, 0.3825], ["Mo", "1b", 0, 0, 0.5]]}}, "values": {"formation_energy_eV_per_atom": -0.03, "energy_above_hull_meV_per_atom": 7, "cohesive_energy_eV_per_atom": 6.36, "band_gap_eV": 0.0, "states_at_fermi_level_per_eV_per_atom": 1.2, "unenhanced_sommerfeld_coefficient_mJ_per_K2_per_mol_of_atoms": 2.83, "density_g_per_cm3": 8.78, "volume_Å3_per_atom": 17.65, "magnetic_order": "none", "dimensions_of_bonding": 3, "is_polar": false, "nearest_neighbours_Å": {"Nb–Mo": 2.8, "Nb–Nb": 2.84}, "neighbours": {"Nb1": "14 Nb (8 at 2.85, 4 at 3.28 and 2 at 3.31 Å)", "Nb2": "13 Nb (8 at 2.84 to 2.88 and 5 at 3.28 to 3.31 Å) and 1 Mo at 3.27 Å", "Nb3": "14 Nb (8 at 2.84 to 2.85 and 6 at 3.28 to 3.34 Å)", "Nb4": "4 Mo at 2.80 Å and 10 Nb at 2.88 to 3.34 Å", "Mo": "10 Nb (8 at 2.80 and 2 at 3.27 Å) and 4 Mo at 3.28 Å"}, "lowest_mixture_of_other_formulas": [{"formula": "Nb", "share_of_atoms": 0.625}, {"formula": "Nb2Mo", "space_group": "I4/mmm", "share_of_atoms": 0.375, "formation_energy_eV_per_atom": -0.1, "structure_is_from": "Alexandria"}], "energy_above_that_mixture_meV_per_atom": 7}, "notes_on_the_results": {"notes": ["Another structure of this formula, one from Alexandria in space group I4/mmm, lies 4 meV per atom above the crystal, which counts as a tie, and has nearly the same volume.", "The relaxed crystal is itself among the listed phases, one built by analogy with a form of Ta₄Nb₃Mo.", "No lower state came from starting with parallel or opposed spins."]}, "run_times": {"relaxation_and_ground_state": ["The learned potential PET-MAD, first guess at the structure, which DFT may not use (8 atoms): 11 s on 4 vCPUs (Intel Xeon).", "r²SCAN single point, 19 runs: from 14 s (8 atoms, 256 k-points, light settings) to 53 s (16 atoms, 128 k-points, spin-polarised, light settings) on 4 vCPUs (Intel Xeon), summing to 7.9 min.", "r²SCAN single point (16 atoms, 128 k-points, spin-polarised, light settings): 7 s on 16 vCPUs (AMD EPYC).", "r²SCAN relaxation (8 atoms, 256 k-points, 5 steps): 29 s on 4 vCPUs (Intel Xeon).", "r²SCAN relaxation (8 atoms, 676 k-points, 5 steps): 7 s on 16 vCPUs (AMD EPYC).", "r²SCAN single point with band energies (8 atoms, 288 k-points, bands at 169 k-points): 36 s on 4 vCPUs (Intel Xeon).", "Together these used 41 vCPU-minutes."]}}